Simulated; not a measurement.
{"material": "amorphous Hf₀.₆Ta₀.₄O₁.₆N₀.₄ on 4H-SiC", "family": "amorphous insulators on GaN and silicon carbide", "design": {"channel": "4H-SiC", "host": "Hf", "guest": "Ta", "share": 0.4, "nitrogen": 0.2}, "what": "band alignment of amorphous Hf₀.₆Ta₀.₄O₁.₆N₀.₄ on 4H-SiC(0001)", "method": "The line-up is the mean of 10 stacks in r²SCAN, and the insulator's edges are the median of 6 vibrating cells in dielectric-dependent PBE0. All were quenched with the learned potential PET-MAD. The channel's edges are HSE06's, with spin–orbit coupling. The code is our DFT code, but for the channel's lattice and spin–orbit shift and the permittivity, which are VASP's. The interfaces are abrupt, with no interlayer. A stack has a gap if r²SCAN gives it over 0.3 eV at its one k-point. The others are averaged in, and the barriers are unsound if they are the majority. The optical permittivity is from r²SCAN in VASP.", "check_against_measurements": {"summary": "Barriers for holes were compared with 18 photoemission values from three groups, mostly of simple oxides on GaN. A change of insulator within one group's values was 0.63 eV off, against 1.03 eV for predicting no change, but among the metal oxides alone it was hardly better than predicting no change. Barriers for electrons failed the same check (1.6 eV off, no better than no change), and oxynitrides, the interface's own dipole and the other properties are unchecked.", "properties": {"barrier for holes": {"bar": "missed, with an error in a change of 0.63 eV, where 0.5 was allowed and predicting no change gives 1.03", "least_change_taken_as_resolved": "0.65 eV"}}, "failed": {"barrier for electrons": "an error in a change of 1.63 eV, against a bar of 0.50 and 1.60 for predicting no change"}}, "known_limit": "Against 12 measured cases on GaN and SiC, ten of this method's conduction edges were within about 0.8 eV, as often high as low. MgO's was about 3 eV too low, and that of an oxide of Al and Ti 1.5 eV too high. So a change in the barrier for electrons between insulators was no better than predicting none.", "caveats": ["By our own rule, a cell is partly crystallised if its cations' strongest Bragg peak is over half a perfect crystal's. Glassy ones have 0.15 to 0.4 of it, and some lie between.", "The hybrid's gaps of these glasses can miss those of real films by about 2 eV either way. Silica's is 9.9 eV against a measured 8.9 (Afanas'ev and Stesmans, 2000), and MgO's barriers on GaN are 2.3 eV for holes and 0.1 for electrons, against a measured 1.2 and 2.8 (Supardan and colleagues, 2019)."], "against_photoemission": "This very pair wasn't compared. In the check's HfO₂ on 4H-SiC, the insulator's conduction edge over the channel's valence edge is 0.23 eV above one group's measured value, and the barrier for holes is 0.57 eV above one group's measured value. Nitrogen moves the valence edge, and this design may miss by another amount.", "percent_of_stacks_with_a_gap": 100.0, "channel_gap_ev": 3.137, "values": {"electron_barrier_ev": -0.091, "hole_barrier_ev": 1.372, "insulator_gap_ev": 4.418, "density_g_cm3": 8.749, "optical_permittivity": 4.811}, "standard_errors_of_sampling": {"electron_barrier_ev": 0.062, "hole_barrier_ev": 0.111, "insulator_gap_ev": 0.125, "density_g_cm3": 0.084, "optical_permittivity": 0.068}, "partly_crystallised_but_counted_with_the_rest": {"stacks": "0 of 10", "cells_of_the_glass": "0 of 6"}, "definitions": "The barrier for holes is the channel's valence edge less the insulator's, and that for electrons is the insulator's conduction edge less the channel's. By our own rule, the glass's valence edge passes over one filled level for every 20 anions, which in oxides usually puts it 0.2 to 0.7 eV under the highest, and with nitrogen can put it further. Its conduction edge passes over up to as many empty levels that are spread over fewer than ten atoms.", "run_times": ["r²SCAN and HSE06 on the channel's crystal in our DFT code (8 atoms): 8 s on 16 vCPUs (Intel Xeon).", "melt, quench and vibrations of the glass with PET-MAD, 6 runs (105 atoms): 823 to 2,530 s each on 4 vCPUs (AMD EPYC, Intel Xeon).", "r²SCAN relaxation of the glass in our DFT code, 6 runs (105 atoms): 211 to 1,931 s each on 16 vCPUs (AMD EPYC, Intel Xeon).", "levels of the glass in our DFT code, once with HSE06 and twice with dielectric-dependent PBE0, 6 runs (105 atoms): 334 to 1,585 s each on 16 vCPUs (AMD EPYC, Intel Xeon).", "melt and quench of the insulator on the channel with PET-MAD, 10 runs (275 atoms): 634 to 3,030 s each on 16 vCPUs (AMD EPYC, Intel Xeon).", "r²SCAN relaxation of the stack in our DFT code, 10 runs (371 atoms): 247 to 901 s each on 16 vCPUs (AMD EPYC, Intel Xeon)."]}